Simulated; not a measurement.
{"formula": "AlMo4Se8", "space_group": "F-43m", "property": "orbital make-up of the electronic states", "method": {"name": "r²SCAN, with Löwdin's projections of the states", "program": "our DFT code", "known_error": "In our tests on 61 crystals, our DFT code and VASP agreed within 0.05 eV on a centre and 1 point on a share nine times in ten, but another choice of orbitals often changes a share by 10 to 60% of itself, and typically moves a centre by 0.1 eV, or by 0.3 for an early metal's d and 0.7 for a metal's p."}, "notes": ["Our DFT code projects the states on free atoms' orbitals, made orthogonal by Löwdin's method, and our own script averages over energy, so counts and shares are approximate.", "A shell's centre is the mean energy of the middle 80% of its filled states, over all its element's atoms, and its marks are the means around their 10% and 90% points. Its count includes its share of the bonds, so a formally empty shell has one too.", "Energies are from the valence-band top, and states are counted down to −17 eV. A shell may have gaps between its marks, so its centre is a mean and needn't be a level. Weight in a distant band can pull a mark far out, and the centre too.", "The shares of the highest filled and the lowest empty state are means over any states that are degenerate with them. Those within 0.3 eV can differ, since a flatter band nearby can outweigh that state.", "The rest of the states lies in shells that aren't named, such as most elements' outer s, or in no orbital, as between the atoms. Most metals' empty p shells aren't projected on, so their neighbours' counts and shares take in part of that weight.", "These states are calculated without spin–orbit coupling, which would split Se 4p.", "The remaining notes are on the crystal's structure and ground state.", "r²SCAN can choose the wrong magnetic order, or give one to a crystal that really has none."], "caution": "The crystal's structure or ground state is in some doubt; see the notes after the results.", "structure": {"cell": {"a": 10.252}, "sites": [["Al", "4a", 0, 0, 0], ["Mo", "16e", 0.4007, 0.4007, 0.4007], ["Se", "16e", 0.1353, 0.1353, 0.1353], ["Se", "16e", 0.6351, 0.6351, 0.6351]], "relaxed_in": "r²SCAN", "starting_structure": "a calculated one, made by putting other elements into a structure from the Materials Project or the Crystallography Open Database and relaxing it with the learned potential PET-OMat"}, "values": {"filled_shells": {"Al 3p": {"electrons_per_atom": 1.7, "centre_eV": null, "lower_mark_eV": null, "upper_mark_eV": -1.7}, "Mo 4d": {"electrons_per_atom": 5.2, "centre_eV": -2.49, "lower_mark_eV": -6.5, "upper_mark_eV": -0.3}, "Se 4p": {"electrons_per_atom": 4.4, "centre_eV": -3.4, "lower_mark_eV": -5.5, "upper_mark_eV": -1.5}}, "shares_within_0.3_eV_of_the_valence_band_top_percent": {"Mo 4d": 80, "Se 4p": 15, "Al 3p": 1, "the rest": 4}, "shares_within_0.3_eV_of_the_conduction_band_bottom_percent": {"Mo 4d": 83, "Se 4p": 13, "Al 3p": 1, "the rest": 4}, "shares_of_the_highest_filled_state_percent": {"Mo 4d": 80, "Se 4p": 17, "the rest": 2}, "shares_of_the_lowest_empty_state_percent": {"Mo 4d": 79, "Se 4p": 12, "Al 3p": 4, "the rest": 5}, "other_spins_edge_below_the_valence_band_top_eV": 0.14, "other_spins_edge_above_the_conduction_band_bottom_eV": 0.8, "top_and_bottom_have_opposite_spins": false}, "ground_state": {"method": "r²SCAN", "program": "our DFT code", "energy_above_hull_meV_per_atom": 8, "magnetic_order": "ferromagnetic", "kind_of_order_is_decided_in_this_method": false}, "notes_on_the_results": {"notes": ["Part of Al 3p lies far down, among the s bands, which pull its lower mark down to −13.6 eV, and can pull its centre too, which comes out at −6.68 eV, so neither is given as a value.", "The remaining notes are on the crystal's structure and ground state.", "The magnetic order is undecided, since the lowest states are too close to rank with confidence.", "A distortion to a lower symmetry strains the crystal by up to 0.9% and shifts atoms by up to 0.05 Å, which is averaged out in the structure that is given.", "In r²SCAN, a gap as narrow as this crystal's is often half the real one, or less."]}, "run_times": {"this_property": ["Our DFT code, r²SCAN single point with density of states (13 atoms, 5×5×5 k-mesh, 10×10×10 k-mesh for the density of states, spin-polarised): 2.4 min on 16 vCPUs (Intel Xeon)."]}}